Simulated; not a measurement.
{"formula": "C3H16As2N2O8", "space_group": "C2/c", "property": "band gap", "method": {"name": "HSE06, without phonons or spin–orbit coupling, but for the values that name the coupling", "program": "dft", "known_error": "In our tests on crystals of molecules or rare-gas atoms, HSE06's gap was 2 to 4.6 eV narrower than our G₀W₀'s and 3.8 narrower than one measured band gap, though 0.3 above one edge of absorption."}, "notes": ["Coordinates of k are in the reciprocal axes of the conventional cell."], "structure": {"cell": {"a": 18.906, "b": 4.582, "c": 14.914, "beta": 127.45}, "sites": [["C", "4e", 0, 0.1321, 0.25], ["C", "8f", 0.0817, 0.3196, 0.2963], ["H", "8f", -0.0079, 0.2356, 0.9405], ["H", "8f", 0.0118, -0.0088, 0.3171], ["H", "8f", 0.0729, 0.4553, 0.2301], ["H", "8f", 0.0952, 0.4602, 0.3642], ["H", "8f", 0.154, 0.0093, 0.2808], ["H", "8f", 0.1755, 0.0128, 0.4104], ["H", "8f", 0.1584, 0.3854, 0.6575], ["H", "8f", 0.217, 0.2736, 0.3758], ["As", "8f", 0.1405, 0.1577, 0.082], ["O", "8f", 0.0492, 0.3339, 0.9661], ["O", "8f", 0.105, 0.0947, 0.628], ["O", "8f", 0.1946, 0.4281, 0.1829], ["O", "8f", 0.2053, 0.0408, 0.0501], ["N", "8f", 0.162, 0.1364, 0.3434]], "relaxed_in": "r²SCAN+rVV10", "starting_structure": "a measured one from the Crystallography Open Database"}, "values": {"band_gap_eV": 6.49, "gap_type": "indirect", "valence_top_at": "zone-boundary point k = (0.5, 0.5, −0.5)", "conduction_bottom_at": "Γ", "least_direct_gap_eV": 6.53, "least_direct_gap_at": "Γ", "band_gap_with_spin_orbit_eV": 6.49}, "ground_state": {"method": "r²SCAN+rVV10", "program": "dft", "energy_above_hull_meV_per_atom": 102, "band_gap_eV": 5.15, "magnetic_order": "none"}, "notes_on_the_results": {"notes": ["Spin–orbit coupling doesn't change the gap in r²SCAN on this structure, and so is taken not to change HSE06's."]}, "run_times": {"this_property": ["HSE06 single point with band energies (62 atoms, 24 k-points, bands at 4 k-points): 66 s on 32 vCPUs (Intel Xeon).", "r²SCAN single point, 2 runs (62 atoms): 6 s (20 k-points) and 17 s (80 k-points) on 16 vCPUs (AMD EPYC).", "r²SCAN single point with band energies, 2 runs (62 atoms, 20 k-points): 16 s (bands at 28 k-points) and 18 s (bands at 62 k-points) on 16 vCPUs.", "r²SCAN+SOC single point with band energies (62 atoms, 20 k-points, with a search for the band edges over many further k-points): 42 s on 16 vCPUs (Intel Xeon).", "Together these used 62 vCPU-minutes.", "Of these, the runs added for a study of the band edges with spin–orbit coupling (methods run: r²SCAN, r²SCAN+SOC) used 26 vCPU-minutes.", "A calculation may also rest on runs that weren't added for it."]}}